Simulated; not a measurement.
{"formula": "Ca2MgAg3Ga4", "space_group": "P-4m2", "property": "Bader charges", "method": {"name": "r²SCAN, with Bader's analysis of the density", "program": "our DFT code", "known_error": "In our tests on over 100 crystals, our DFT code's and VASP's mean charges of an element differed by 0.01 e in the median, and by about 0.3 e at most, in perchlorates, where our DFT code's match a calculation with all the electrons."}, "notes": ["Sites are numbered by element in the order of the structure's list, and are given only where an element's atoms differ by 0.05 e or more.", "A Bader charge is not an oxidation state: in a salt it's usually smaller, and in an alloy it also counts how the atoms share the space.", "Our own script averages the atoms' charges, and gives any maximum of the density on a bond between two like atoms of a non-metal or metalloid to those atoms.", "Electrons between the atoms, as in an electride, count as an atom's unless the density has a maximum there."], "values": {"mean_charges_e": {"Ca": 1.41, "Mg": 1.48, "Ag": -0.86, "Ga": -0.43}, "charges_of_unlike_sites_e": {"Ag1": -0.92, "Ag2": -0.83, "Ga1": 0.03, "Ga2": 0.03, "Ga3": -0.89}, "mean_basin_volumes_Å3": {"Ca": 14.9, "Mg": 7.2, "Ag": 25.8, "Ga": 23.4}}, "structure": {"cell": {"a": 4.197, "c": 11.82}, "sites": [["Ca", "2g", 0, 0.5, 0.2567], ["Mg", "1a", 0, 0, 0], ["Ag", "1b", 0.5, 0.5, 0], ["Ag", "2g", 0, 0.5, 0.6369], ["Ga", "1c", 0.5, 0.5, 0.5], ["Ga", "1d", 0, 0, 0.5], ["Ga", "2g", 0, 0.5, 0.8521]], "relaxed_in": "r²SCAN", "starting_structure": "a calculated one from the Alexandria database"}, "ground_state": {"method": "r²SCAN", "program": "our DFT code", "energy_above_hull_meV_per_atom": 113, "magnetic_order": "none"}, "run_times": {"this_property": ["Our DFT code, r²SCAN single point with Bader charges (10 atoms, 432 k-points): 32 s on 4 vCPUs (Intel Xeon)."]}}